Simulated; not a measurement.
{"formula": "Sr2AuZn7", "space_group": "P-4m2", "property": "relaxed structure and formation energy", "method": {"name": "r²SCAN", "program": "dft", "known_error": "On alloys and other crystals with few anions or none in our tests, it missed measured formation enthalpies by 0.05 eV per atom and volumes by 1.5% on average. Its competing phases and elements may have used any of our builds. Put on one zero, their energies agreed within 0.13 meV per atom in nine of ten, but about one magnetic run in fifty ended in another state."}, "notes": ["The values with spin–orbit coupling rest on a further run, with no atom moved. All the others leave it out.", "The hull is built from a list of measured and predicted phases of these elements, in the same method. Most of those were relaxed by a learned potential and then loosely by DFT, which in a few left the potential's cell as it was.", "In our tests the cohesive energies of 22 transition metals missed by 0.4 eV per atom on average, and a compound carries its elements' errors in proportion.", "The states at the Fermi level are averaged over about 0.1 eV.", "A label such as Zn1 counts that element's sites, in the structure's order.", "The formation energy is relative to fcc Sr (ferromagnetic in r²SCAN, unlike the real metal; the moments lower that metal by about 8 meV per Sr atom), fcc Au and hcp Zn.", "Our list of phases has no other structure of this formula, so none was compared."], "structure": {"cell": {"a": 4.401, "c": 10.492}, "sites": [["Sr", "2g", 0, 0.5, 0.2505], ["Au", "1a", 0, 0, 0], ["Zn", "1b", 0.5, 0.5, 0], ["Zn", "1c", 0.5, 0.5, 0.5], ["Zn", "1d", 0, 0, 0.5], ["Zn", "2g", 0, 0.5, 0.6245], ["Zn", "2g", 0, 0.5, 0.8685]], "relaxed_in": "r²SCAN", "before_relaxation": {"source": "a calculated one from the Alexandria database", "space_group": "P-4m2", "cell": {"a": 4.263, "c": 11.519}, "sites": [["Sr", "2g", 0, 0.5, 0.2501], ["Au", "1a", 0, 0, 0], ["Zn", "1b", 0.5, 0.5, 0], ["Zn", "1c", 0.5, 0.5, 0.5], ["Zn", "1d", 0, 0, 0.5], ["Zn", "2g", 0, 0.5, 0.6365], ["Zn", "2g", 0, 0.5, 0.8617]]}}, "values": {"formation_energy_eV_per_atom": -0.305, "energy_above_hull_meV_per_atom": 55, "cohesive_energy_eV_per_atom": 2.04, "band_gap_eV": 0.0, "states_at_fermi_level_per_eV_per_atom": 0.51, "unenhanced_sommerfeld_coefficient_mJ_per_K2_per_mol_of_atoms": 1.21, "density_g_per_cm3": 6.78, "volume_Å3_per_atom": 20.32, "magnetic_order": "none", "formation_energy_with_spin_orbit_eV_per_atom": -0.308, "band_gap_with_spin_orbit_eV": 0.0, "states_at_fermi_level_with_spin_orbit_per_eV_per_atom": 0.52, "dimensions_of_bonding": 3, "is_polar": false, "nearest_neighbours_Å": {"Zn–Zn": 2.56, "Au–Zn": 2.6, "Sr–Zn": 3.35}, "neighbours": {"Sr": "14 Zn at 3.35 to 3.43 Å and 2 Au at 3.43 Å", "Au": "8 Zn (4 at 2.60 and 4 at 3.11 Å) and 4 Sr at 3.43 Å [distorted cuboctahedron]", "Zn1": "4 Zn at 2.60 Å, 4 Au at 3.11 Å and 4 Sr at 3.43 Å [distorted cuboctahedron]", "Zn2 and Zn3": "8 Zn (4 at 2.56 and 4 at 3.11 Å) and 4 Sr at 3.42 Å [distorted cuboctahedron]", "Zn4": "5 Zn at 2.56 Å and 4 Sr at 3.38 Å", "Zn5": "3 Zn (1 at 2.56 and 2 at 2.60 Å), 2 Au at 2.60 Å and 4 Sr at 3.35 Å"}, "lowest_mixture_of_other_formulas": [{"formula": "SrZn5", "space_group": "Pnma", "share_of_atoms": 0.523, "formation_energy_eV_per_atom": -0.26, "structure_is_from": "the Materials Project"}, {"formula": "SrAuZn", "space_group": "P-6m2", "share_of_atoms": 0.3, "formation_energy_eV_per_atom": -0.617, "structure_is_from": "Alexandria"}, {"formula": "Sr4Zn51", "space_group": "R-3", "share_of_atoms": 0.177, "formation_energy_eV_per_atom": -0.219, "structure_is_from": "the Materials Project"}], "energy_above_that_mixture_meV_per_atom": 55}, "notes_on_the_results": {"notes": ["DFT reaches this structure both by itself and after a learned potential has taken the relaxation's first steps. No distortion of lower symmetry was looked for, except any that an order of spins or orbitals brings, so the crystal may be unstable against one.", "No lower state came from starting with parallel spins."]}, "run_times": {"relaxation_and_ground_state": ["The learned potential PET-MAD, first guess at the structure, which DFT may not use (10 atoms): 16 s on 4 vCPUs (AMD EPYC).", "r²SCAN single point, 6 runs (10 atoms): from 15 s (192 k-points, light settings) to 26 s (432 k-points) on 4 vCPUs (AMD EPYC), summing to 2.1 min.", "r²SCAN relaxation, 2 runs (10 atoms): 15 s (432 k-points, 5 steps) and 16 s (196 k-points, 8 steps) on 16 vCPUs (AMD EPYC).", "r²SCAN relaxation, 2 runs (10 atoms): 19 s (72 k-points, 4 steps) and 20 s (100 k-points, 6 steps) on 4 vCPUs (AMD EPYC).", "r²SCAN single point with band energies (10 atoms, 256 k-points, bands at 121 k-points): 14 s on 16 vCPUs (AMD EPYC).", "r²SCAN single point with density of states (10 atoms, 147 k-points, 1,176-point k-mesh for the density of states): 12 s on 16 vCPUs (AMD EPYC).", "r²SCAN+SOC single point with density of states (10 atoms, 147 k-points, 1,176-point k-mesh for the density of states): 39 s on 16 vCPUs (AMD EPYC).", "Together these used 38 vCPU-minutes."]}}